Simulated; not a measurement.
{"formula": "TlVW2O8", "space_group": "P-3m1", "property": "electric field gradients and quadrupole couplings", "method": {"name": "r²SCAN+U (U = 1 eV on V and 3 eV on W)", "program": "dft", "known_error": "In our tests on 74 crystals, none a known magnet or with a U, 83 quadrupole couplings lay typically 10% from the measured ones, but small ones can be far off, and in four salts with nearly degenerate d orbitals Fe's Mössbauer splittings were mostly 1.6 to 3 times too large."}, "notes": ["The gradients are for atoms at rest. Vzz is the tensor's principal value of largest size. A coupling is the size of eQVzz/h, for the isotope's tabulated quadrupole moment Q (Stone, IAEA, INDC(NDS)-0833, 2021). A site's number counts its element's sites in the structure's order.", "Spin–orbit coupling is left out, which can move the gradients at and beside Tl and W. In our tests it moved some heavy elements' by next to nothing, and Bi's in Bi₂Se₃ by over half.", "We haven't compared a gradient at Tl and W with measurement, so the known error doesn't cover it.", "The gradients are those of the magnetic state, whose order, uneven filling of the orbitals or slight distortion can give a site a gradient or an asymmetry that the structure's symmetry forbids. Where it makes a site's atoms differ, the largest is given. An NQR line leaves out the hyperfine field of that order, which would split it.", "The remaining notes are on the crystal's structure and ground state.", "In our tests on oxides, the gap in r²SCAN with a U missed measured ones by 0.5 eV on average, and was about as often too wide as too narrow.", "r²SCAN+U can choose the wrong magnetic order, or give one to a crystal that really has none."], "caution": "The crystal's structure or ground state is in some doubt; see the notes after the results.", "structure": {"cell": {"a": 5.724, "c": 7.368}, "sites": [["Tl", "1a", 0, 0, 0], ["V", "1b", 0, 0, 0.5], ["W", "2d", "1/3", "2/3", 0.2636], ["O", "2d", "1/3", "2/3", 0.0272], ["O", "6i", 0.1622, 0.8378, 0.3408]], "relaxed_in": "r²SCAN+U (U = 1 eV on V and 3 eV on W)", "starting_structure": "a calculated one from the Open Quantum Materials Database"}, "values": {"sites": {"Tl": {"Vzz_1e21_V_per_m2": -8.85, "asymmetry": 0.0}, "V": {"Vzz_1e21_V_per_m2": 7.93, "asymmetry": 0.07, "Vzz_axis": "along c", "isotope": "51V", "quadrupole_coupling_size_MHz": 9.98, "highest_NQR_line_MHz": 2.14}, "W": {"Vzz_1e21_V_per_m2": 4.49, "asymmetry": 0.08}, "O1": {"Vzz_1e21_V_per_m2": 0.124, "asymmetry": 0.05, "isotope": "17O", "quadrupole_coupling_size_MHz": 0.077, "highest_NQR_line_MHz": 0.023}, "O2": {"Vzz_1e21_V_per_m2": 3.72, "asymmetry": 0.02, "isotope": "17O", "quadrupole_coupling_size_MHz": 2.3, "highest_NQR_line_MHz": 0.69}}}, "ground_state": {"method": "r²SCAN+U", "program": "dft", "energy_above_hull_meV_per_atom": 42, "magnetic_order": "antiferromagnetic"}, "notes_on_the_results": {"notes": ["By Löwdin's projections, V's d orbitals hold 3.15 electrons, and dxy + dx²−y² − (dxz + dyz)/2 − dz² is +0.56, with z along the axis of Vzz. These counts move charge from anions to cations, so they compare only between sites with like neighbours, and to about 0.03 electron. A positive imbalance makes Vzz more positive, but uneven p orbitals, which aren't counted, often outweigh it.", "The remaining notes are on the crystal's structure and ground state.", "The electrons with a U may settle in several states, and this is the lowest that a search found in this cell."]}, "run_times": {"this_property": ["r²SCAN+U single point with electric field gradients (24 atoms, 144 k-points, spin-polarised): 32 s on 16 vCPUs (Intel Xeon).", "r²SCAN+U single point (24 atoms, 144 k-points, spin-polarised): 73 s on 16 vCPUs (Intel Xeon).", "Together these used 28 vCPU-minutes."]}}